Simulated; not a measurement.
{"material": "amorphous Ca₀.₇Al₀.₃O₁.₁₅ on 4H-SiC", "family": "amorphous insulators on GaN and silicon carbide", "design": {"channel": "4H-SiC", "host": "Ca", "guest": "Al", "share": 0.3, "nitrogen": 0}, "what": "one cell of amorphous Ca₀.₇Al₀.₃O₁.₁₅", "formula": "Al16Ca38O62", "method": "Quenched from the melt with the learned potential PET-MAD, which also gave the vibrations, and relaxed with its cell in r²SCAN (our DFT code). The gap with vibrations is from one snapshot, so its difference from the gap at rest is noisy. A gap is at Γ. It passes over one filled level for every 20 anions, and up to as many empty ones that are spread over fewer than ten atoms. Our DFT code is version 0.2.0, and VASP is version 6.6.1, in our patched build r10. PET-MAD gives forces in two ways, as the gradient of its energy and by a quicker direct prediction, which needn't agree with it. This cell was quenched with the gradient, and the glasses in the method's own check against measurements with the direct forces. The optical permittivity is from r²SCAN in VASP.", "check_against_measurements": {"summary": "Barriers for holes were compared with 18 photoemission values from three groups, mostly of simple oxides on GaN. A change of insulator within one group's values was 0.63 eV off, against 1.03 eV for predicting no change, but among the metal oxides alone it was hardly better than predicting no change. Barriers for electrons failed the same check (1.6 eV off, no better than no change), and oxynitrides, the interface's own dipole and the other properties are unchecked.", "properties": {"barrier for holes": {"bar": "missed, with an error in a change of 0.63 eV, where 0.5 was allowed and predicting no change gives 1.03", "least_change_taken_as_resolved": "0.65 eV"}}, "failed": {"barrier for electrons": "an error in a change of 1.63 eV, against a bar of 0.50 and 1.60 for predicting no change"}}, "known_limit": "Against 12 measured cases on GaN and SiC, ten of this method's conduction edges were within about 0.8 eV, as often high as low. MgO's was about 3 eV too low, and that of an oxide of Al and Ti 1.5 eV too high. So a change in the barrier for electrons between insulators was no better than predicting none.", "caveats": ["By our own rule, a cell is partly crystallised if its cations' strongest Bragg peak is over half a perfect crystal's. Glassy ones have 0.15 to 0.4 of it, and some lie between.", "The hybrid's gaps of these glasses can miss those of real films by about 2 eV either way. Silica's is 9.9 eV against a measured 8.9 (Afanas'ev and Stesmans, 2000), and MgO's barriers on GaN are 2.3 eV for holes and 0.1 for electrons, against a measured 1.2 and 2.8 (Supardan and colleagues, 2019)."], "quench_ps": 13.8, "partly_crystallised": false, "density_g_cm3": 2.832, "optical_permittivity_zz": 2.981, "gap_ev": {"r2scan": 3.592, "hse06": 4.561, "dielectric_dependent_pbe0": 6.049, "dielectric_dependent_pbe0_with_vibrations": 5.845}, "cations": {"Al": {"anions_around": 4.0, "median_bond_angstrom": 1.77}, "Ca": {"anions_around": 5.184, "median_bond_angstrom": 2.339}}, "largest_force_left_ev_angstrom": 0.039, "structure_from_learned_potential": {"lattice_angstrom": [[11.988, 0.0, 0.0], [0.0, 11.988, 0.0], [0.0, 0.0, 11.988]], "sites_fractional": [["Al", 0.8046, 0.3978, 0.6603], ["O", 0.4971, 0.0797, 0.0398], ["O", 0.9467, 0.7354, 0.1218], ["Ca", 0.3016, 0.0062, 0.3213], ["O", 0.1169, 0.7229, 0.5452], ["O", 0.4824, 0.7699, 0.0774], ["Al", 0.3913, 0.707, 0.1812], ["Al", 0.3887, 0.1483, 0.1151], ["O", 0.0757, 0.2581, 0.8948], ["Ca", 0.8176, 0.5053, 0.3818], ["O", 0.2639, 0.2826, 0.6834], ["O", 0.7169, 0.6514, 0.2358], ["Ca", 0.941, 0.1739, 0.7819], ["Ca", 0.0218, 0.0243, 0.4121], ["Ca", 0.6782, 0.7899, 0.1003], ["O", 0.3407, 0.0931, 0.8001], ["O", 0.7338, 0.9235, 0.2193], ["Ca", 0.2107, 0.6462, 0.9289], ["Ca", 0.5021, 0.0254, 0.5629], ["O", 0.0341, 0.5538, 0.6872], ["Ca", 0.4338, 0.7129, 0.6918], ["Al", 0.9971, 0.7765, 0.4755], ["O", 0.4269, 0.1261, 0.2533], ["O", 0.189, 0.9313, 0.7242], ["Al", 0.0603, 0.3834, 0.9802], ["Ca", 0.7848, 0.9322, 0.6271], ["O", 0.8276, 0.4014, 0.2285], ["O", 0.3686, 0.8607, 0.8955], ["O", 0.95, 0.891, 0.5522], ["O", 0.3086, 0.8187, 0.2315], ["O", 0.8992, 0.9916, 0.7762], ["O", 0.1595, 0.7916, 0.0479], ["Ca", 0.5584, 0.9943, 0.8836], ["O", 0.0942, 0.3271, 0.1124], ["Ca", 0.4697, 0.3059, 0.2874], ["Ca", 0.7441, 0.6683, 0.5828], ["O", 0.9131, 0.1787, 0.4248], ["O", 0.2565, 0.6539, 0.7453], ["O", 0.9357, 0.4588, 0.9771], ["Ca", 0.2611, 0.2664, 0.9518], ["Al", 0.0192, 0.7911, 0.0052], ["O", 0.4794, 0.6516, 0.2865], ["Ca", 0.4729, 0.483, 0.0488], ["O", 0.1804, 0.4527, 0.9225], ["O", 0.4985, 0.5353, 0.683], ["O", 0.8772, 0.1342, 0.9593], ["Ca", 0.9776, 0.2653, 0.2555], ["Al", 0.3844, 0.2231, 0.7431], ["O", 0.2137, 0.5023, 0.5681], ["O", 0.7521, 0.6718, 0.9524], ["Al", 0.4628, 0.7495, 0.933], ["Ca", 0.2458, 0.3291, 0.5026], ["Ca", 0.3225, 0.5802, 0.4208], ["Ca", 0.6263, 0.0858, 0.1938], ["O", 0.4119, 0.3169, 0.8517], ["Al", 0.3224, 0.9461, 0.7811], ["O", 0.6479, 0.2509, 0.3208], ["O", 0.023, 0.7213, 0.8789], ["Ca", 0.5104, 0.7922, 0.4167], ["Ca", 0.3466, 0.4786, 0.769], ["Al", 0.696, 0.3382, 0.209], ["O", 0.7964, 0.7703, 0.7353], ["Ca", 0.9207, 0.929, 0.183], ["O", 0.6329, 0.1569, 0.8241], ["O", 0.4859, 0.207, 0.6391], ["Ca", 0.8418, 0.575, 0.0955], ["O", 0.9005, 0.6627, 0.4541], ["O", 0.6795, 0.823, 0.4981], ["O", 0.429, 0.6113, 0.9043], ["O", 0.8788, 0.3447, 0.7713], ["O", 0.6792, 0.0877, 0.597], ["O", 0.4191, 0.9097, 0.679], ["O", 0.7366, 0.9136, 0.9367], ["O", 0.3228, 0.5896, 0.1249], ["O", 0.5779, 0.7816, 0.8467], ["Ca", 0.0588, 0.1202, 0.0457], ["Ca", 0.7992, 0.3162, 0.9544], ["O", 0.5886, 0.447, 0.2122], ["Ca", 0.0543, 0.5271, 0.4648], ["Ca", 0.0889, 0.3792, 0.7352], ["Ca", 0.0174, 0.848, 0.7348], ["O", 0.1574, 0.5712, 0.3167], ["O", 0.2578, 0.0985, 0.0704], ["Ca", 0.2715, 0.8651, 0.5448], ["Ca", 0.2977, 0.9118, 0.0613], ["O", 0.9722, 0.9325, 0.9976], ["O", 0.76, 0.5288, 0.6997], ["O", 0.6862, 0.3154, 0.6247], ["O", 0.0757, 0.344, 0.409], ["O", 0.3916, 0.3002, 0.0996], ["O", 0.6344, 0.4247, 0.9567], ["O", 0.6454, 0.5442, 0.4306], ["Ca", 0.179, 0.1055, 0.6498], ["Ca", 0.1258, 0.7329, 0.2284], ["Al", 0.8617, 0.9949, 0.9185], ["Ca", 0.6203, 0.5506, 0.8287], ["O", 0.0147, 0.0826, 0.2229], ["O", 0.1953, 0.0414, 0.4764], ["Ca", 0.2158, 0.4504, 0.1915], ["O", 0.3818, 0.717, 0.5192], ["Al", 0.9811, 0.2806, 0.5019], ["O", 0.0407, 0.2288, 0.6229], ["Al", 0.6274, 0.1945, 0.6857], ["Al", 0.1591, 0.6181, 0.6457], ["Ca", 0.9052, 0.5859, 0.8208], ["Al", 0.7267, 0.7836, 0.8608], ["O", 0.879, 0.3888, 0.5276], ["O", 0.0073, 0.8402, 0.3412], ["O", 0.6887, 0.2418, 0.1013], ["O", 0.4182, 0.943, 0.4336], ["Al", 0.6032, 0.5723, 0.2909], ["Ca", 0.5554, 0.2558, 0.9623], ["O", 0.3918, 0.4016, 0.4191], ["Ca", 0.7868, 0.7942, 0.3497], ["Ca", 0.5416, 0.4288, 0.5463], ["Ca", 0.7418, 0.2105, 0.4692]]}, "structure_after_r2scan": {"lattice_angstrom": [[12.014, 0.089, -0.053], [0.089, 11.717, 0.034], [-0.053, 0.034, 12.275]], "sites_fractional": [["Al", 0.7981, 0.3977, 0.6611], ["O", 0.4949, 0.081, 0.0409], ["O", 0.9539, 0.7333, 0.1223], ["Ca", 0.3091, 0.0063, 0.324], ["O", 0.1208, 0.7187, 0.5339], ["O", 0.4851, 0.7721, 0.0737], ["Al", 0.3954, 0.7138, 0.1789], ["Al", 0.3885, 0.1525, 0.1163], ["O", 0.0802, 0.2657, 0.8887], ["Ca", 0.8135, 0.5048, 0.3854], ["O", 0.2622, 0.2816, 0.6816], ["O", 0.7184, 0.6566, 0.2362], ["Ca", 0.9449, 0.1754, 0.7858], ["Ca", 0.024, 0.0248, 0.4086], ["Ca", 0.6793, 0.7928, 0.1006], ["O", 0.3307, 0.0893, 0.8054], ["O", 0.7344, 0.9247, 0.2199], ["Ca", 0.2125, 0.6518, 0.9235], ["Ca", 0.5175, 0.0065, 0.5659], ["O", 0.0328, 0.5612, 0.6909], ["Ca", 0.4278, 0.7086, 0.6943], ["Al", 0.9979, 0.7759, 0.4725], ["O", 0.429, 0.1291, 0.251], ["O", 0.1875, 0.9249, 0.7192], ["Al", 0.0577, 0.3831, 0.9819], ["Ca", 0.7929, 0.9382, 0.6351], ["O", 0.8277, 0.4043, 0.2316], ["O", 0.3633, 0.855, 0.8933], ["O", 0.9497, 0.8872, 0.5532], ["O", 0.31, 0.8268, 0.2266], ["O", 0.9048, 0.9899, 0.7829], ["O", 0.1613, 0.7939, 0.0462], ["Ca", 0.5574, 0.9948, 0.8879], ["O", 0.0822, 0.3186, 0.111], ["Ca", 0.4707, 0.3116, 0.2874], ["Ca", 0.7587, 0.6768, 0.5876], ["O", 0.9073, 0.175, 0.4258], ["O", 0.2528, 0.6456, 0.7397], ["O", 0.932, 0.4591, 0.9758], ["Ca", 0.2615, 0.2601, 0.9471], ["Al", 0.0205, 0.7915, 0.0065], ["O", 0.4806, 0.6579, 0.2849], ["Ca", 0.4758, 0.4868, 0.0486], ["O", 0.1831, 0.4592, 0.9561], ["O", 0.4974, 0.5314, 0.6873], ["O", 0.8802, 0.1403, 0.957], ["Ca", 0.9769, 0.2672, 0.259], ["Al", 0.3806, 0.2154, 0.743], ["O", 0.2058, 0.4973, 0.5584], ["O", 0.7553, 0.672, 0.9559], ["Al", 0.4641, 0.7486, 0.9328], ["Ca", 0.2472, 0.3223, 0.5007], ["Ca", 0.3196, 0.5762, 0.4134], ["Ca", 0.6256, 0.0884, 0.1946], ["O", 0.4102, 0.3092, 0.8498], ["Al", 0.3187, 0.9413, 0.7796], ["O", 0.6498, 0.2515, 0.3187], ["O", 0.0234, 0.7218, 0.8828], ["Ca", 0.5143, 0.7788, 0.4267], ["Ca", 0.3512, 0.4739, 0.7706], ["Al", 0.698, 0.339, 0.209], ["O", 0.798, 0.7725, 0.7426], ["Ca", 0.9201, 0.9279, 0.1839], ["O", 0.6327, 0.1558, 0.8251], ["O", 0.4822, 0.1891, 0.6451], ["Ca", 0.847, 0.5752, 0.099], ["O", 0.9008, 0.6618, 0.4521], ["O", 0.6784, 0.8326, 0.5062], ["O", 0.4301, 0.6095, 0.9004], ["O", 0.8765, 0.348, 0.7701], ["O", 0.6848, 0.0895, 0.6022], ["O", 0.4154, 0.9063, 0.6796], ["O", 0.7378, 0.9179, 0.9383], ["O", 0.3309, 0.5962, 0.1208], ["O", 0.5794, 0.7837, 0.8511], ["Ca", 0.058, 0.1234, 0.0523], ["Ca", 0.7967, 0.3183, 0.9534], ["O", 0.5897, 0.4509, 0.2109], ["Ca", 0.0603, 0.5279, 0.4447], ["Ca", 0.0832, 0.3785, 0.7258], ["Ca", 0.0188, 0.8408, 0.7354], ["O", 0.1625, 0.5651, 0.3014], ["O", 0.2578, 0.1036, 0.0716], ["Ca", 0.2742, 0.8638, 0.5437], ["Ca", 0.2987, 0.9153, 0.0573], ["O", 0.9703, 0.9351, 0.004], ["O", 0.7557, 0.5331, 0.6984], ["O", 0.6769, 0.3185, 0.6281], ["O", 0.0699, 0.339, 0.4148], ["O", 0.3907, 0.3061, 0.0977], ["O", 0.631, 0.4259, 0.9542], ["O", 0.6422, 0.5551, 0.4271], ["Ca", 0.177, 0.1021, 0.646], ["Ca", 0.1297, 0.7365, 0.2237], ["Al", 0.8634, 0.9975, 0.9207], ["Ca", 0.6195, 0.5523, 0.8267], ["O", 0.0154, 0.0817, 0.2249], ["O", 0.1971, 0.0427, 0.4747], ["Ca", 0.2163, 0.4541, 0.1582], ["O", 0.3825, 0.7061, 0.5218], ["Al", 0.9742, 0.277, 0.5038], ["O", 0.0342, 0.2239, 0.6233], ["Al", 0.6239, 0.1929, 0.6886], ["Al", 0.1572, 0.6138, 0.6381], ["Ca", 0.9035, 0.5852, 0.8238], ["Al", 0.7286, 0.7856, 0.8654], ["O", 0.8679, 0.3839, 0.5302], ["O", 0.0052, 0.8398, 0.3412], ["O", 0.6896, 0.2437, 0.1018], ["O", 0.4216, 0.9363, 0.4378], ["Al", 0.6049, 0.5776, 0.2874], ["Ca", 0.5549, 0.2554, 0.9616], ["O", 0.3965, 0.3984, 0.4254], ["Ca", 0.7818, 0.8001, 0.3546], ["Ca", 0.5419, 0.4401, 0.5447], ["Ca", 0.7372, 0.213, 0.4722]]}, "run_times": ["r²SCAN and HSE06 on the channel's crystal in our DFT code (8 atoms): 8 s on 16 vCPUs (Intel Xeon).", "melt and quench of the insulator on the channel with PET-MAD, 10 runs (294 atoms): 1,070 to 1,887 s each on 16 vCPUs (AMD EPYC, Intel Xeon).", "r²SCAN relaxation of the stack in our DFT code, 10 runs (390 atoms): 226 to 689 s each on 16 vCPUs (AMD EPYC, Intel Xeon).", "melt, quench and vibrations of the glass with PET-MAD, on its energy's gradient, 6 runs (116 atoms): 3,372 to 3,442 s each on 4 vCPUs (Intel Xeon).", "r²SCAN relaxation of the glass in our DFT code, 6 runs (116 atoms): 75 to 754 s each on 16 vCPUs (AMD EPYC, Intel Xeon).", "levels of the glass in our DFT code, once with HSE06 and twice with dielectric-dependent PBE0, 6 runs (116 atoms): 292 to 798 s each on 16 vCPUs (AMD EPYC, Intel Xeon)."]}